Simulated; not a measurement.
{"formula": "ScZr2Ir3", "space_group": "P4/mmm", "property": "relaxed structure and formation energy", "method": {"name": "r²SCAN", "program": "our DFT code", "known_error": "On alloys and other crystals with few anions or none in our tests, it missed measured formation enthalpies by 0.05 eV per atom and volumes by 1.5% on average. Its competing phases and elements may have used any of our builds. Put on one zero, their energies agreed within 0.13 meV per atom in nine of ten, but about one magnetic run in fifty ended in another state."}, "notes": ["A learned potential took the relaxation's first steps, and DFT finished it. No distortion of lower symmetry was looked for, except any that an order of spins or orbitals brings, so the crystal may be unstable against one.", "The values with spin–orbit coupling rest on a further run, with no atom moved. All the others leave it out. In our tests on six compounds, our DFT code and VASP differed by 0.01 eV per atom on average in the coupling's effect on the formation energy.", "The hull is built from a list of measured and predicted phases of these elements, in the same method. Most of those were relaxed by a learned potential and then loosely by DFT, which in a few left the potential's cell as it was.", "In our tests the cohesive energies of 22 transition metals missed by 0.4 eV per atom on average, and a compound carries its elements' errors in proportion.", "The states at the Fermi level are averaged over about 0.1 eV.", "A label such as Ir1 counts that element's sites, in the structure's order.", "The formation energy is relative to hcp Sc (ferromagnetic in r²SCAN, unlike the real metal; the moments lower that metal by about 40 meV per Sc atom), ω-Zr (lower in r²SCAN than its usual form) and fcc Ir.", "Our list of phases has no other structure of this formula, so none was compared."], "structure": {"cell": {"a": 3.351, "c": 9.343}, "sites": [["Sc", "1a", 0, 0, 0], ["Zr", "2g", 0, 0, 0.3302], ["Ir", "1d", 0.5, 0.5, 0.5], ["Ir", "2h", 0.5, 0.5, 0.167]], "relaxed_in": "r²SCAN", "before_relaxation": {"source": "a calculated one from the Alexandria database", "space_group": "P4/mmm", "cell": {"a": 3.357, "c": 9.444}, "sites": [["Sc", "1a", 0, 0, 0], ["Zr", "2g", 0, 0, 0.3299], ["Ir", "1d", 0.5, 0.5, 0.5], ["Ir", "2h", 0.5, 0.5, 0.1659]]}}, "values": {"formation_energy_eV_per_atom": -0.946, "energy_above_hull_meV_per_atom": 76, "cohesive_energy_eV_per_atom": 7.08, "band_gap_eV": 0.0, "states_at_fermi_level_per_eV_per_atom": 0.6, "unenhanced_sommerfeld_coefficient_mJ_per_K2_per_mol_of_atoms": 1.41, "density_g_per_cm3": 12.73, "volume_Å3_per_atom": 17.49, "magnetic_order": "none", "formation_energy_with_spin_orbit_eV_per_atom": -0.932, "band_gap_with_spin_orbit_eV": 0.0, "states_at_fermi_level_with_spin_orbit_per_eV_per_atom": 0.62, "dimensions_of_bonding": 3, "is_polar": false, "nearest_neighbours_Å": {"Zr–Ir": 2.82, "Sc–Ir": 2.84}, "neighbours": {"Sc": "8 Ir at 2.84 Å, 2 Zr at 3.08 Å and 4 Sc at 3.35 Å", "Zr": "8 Ir (4 at 2.82 and 4 at 2.85 Å), 1 Sc at 3.08 Å and 5 Zr (1 at 3.17 and 4 at 3.35 Å)", "Ir1": "8 Zr at 2.85 Å and 6 Ir (2 at 3.11 and 4 at 3.35 Å)", "Ir2": "4 Zr at 2.82 Å, 4 Sc at 2.84 Å and 2 Ir at 3.11 and 3.12 Å"}, "lowest_mixture_of_other_formulas": [{"formula": "ZrIr", "space_group": "Cmcm", "share_of_atoms": 0.667, "formation_energy_eV_per_atom": -0.972, "structure_is_from": "the Materials Project"}, {"formula": "ScIr", "space_group": "Pm-3m", "share_of_atoms": 0.333, "formation_energy_eV_per_atom": -1.122, "structure_is_from": "the Materials Project"}], "energy_above_that_mixture_meV_per_atom": 76}, "notes_on_the_results": {"notes": ["No lower state came from starting with parallel or opposed spins."]}, "run_times": {"relaxation_and_ground_state": ["The learned potential PET-MAD, first guess at the structure, which DFT may not use (6 atoms): 15 s on 4 vCPUs (AMD EPYC).", "Our DFT code, r²SCAN single point, 12 runs: from 6 s (6 atoms, 288 k-points, light settings) to 22 s (12 atoms, 144 k-points, spin-polarised, light settings) on 4 vCPUs (AMD EPYC), summing to 2.5 min.", "Our DFT code, r²SCAN relaxation (6 atoms, 384 k-points, 5 steps): 13 s on 4 vCPUs (AMD EPYC).", "Our DFT code, r²SCAN relaxation (6 atoms, 864 k-points, 4 steps): 8 s on 16 vCPUs (AMD EPYC).", "Our DFT code, r²SCAN single point with band energies (6 atoms, 432 k-points, bands at 205 k-points): 17 s on 4 vCPUs (AMD EPYC).", "Our DFT code, r²SCAN single point with density of states (6 atoms, 243 k-points, 1,944-point k-mesh for the density of states): 14 s on 4 vCPUs (AMD EPYC).", "Our DFT code, r²SCAN+SOC single point with density of states (6 atoms, 243 k-points, 1,944-point k-mesh for the density of states): 17 s on 16 vCPUs (AMD EPYC).", "Together these used 21 vCPU-minutes."]}}